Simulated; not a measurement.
{"formula": "CuFeCr4S8", "space_group": "F-43m", "property": "band gap and magnetic moments under pressure", "method": {"name": "r²SCAN, from cells of slightly less and more volume with the shape and atoms relaxed, at 0 K", "program": "dft", "known_error": "In our tests of r²SCAN on nine mostly stiff crystals without moments, the gap's dE/d ln V was on average 1.0 eV from the measured one and its dE/dP 7 meV per GPa, though a soft crystal's error per GPa can be many times that, and those tests say nothing of a magnet's slopes."}, "notes": ["The remaining notes are on the crystal's structure and ground state.", "r²SCAN's large moments can open a gap in a chalcogenide or pnictide of Fe, Co or Ni that is really a metal, as FeSe is, though a real gap may also be over twice as wide.", "r²SCAN can choose the wrong magnetic order, or give one to a crystal that really has none."], "caution": "Some of these results are doubtful; see the notes after them.", "structure": {"cell": {"a": 9.907}, "sites": [["Cu", "4a", 0, 0, 0], ["Fe", "4c", 0.25, 0.25, 0.25], ["Cr", "16e", 0.6272, 0.6272, 0.6272], ["S", "16e", 0.3826, 0.3826, 0.3826], ["S", "16e", 0.8669, 0.8669, 0.8669]], "relaxed_in": "r²SCAN", "starting_structure": "a measured one from the Crystallography Open Database"}, "values": {"gap_slope_with_pressure_meV_per_GPa": -18.3, "gap_slope_with_log_volume_eV": 1.74, "least_direct_gap_slope_with_log_volume_eV": 0.71, "log_moment_slope_with_log_volume": 0.52, "hydrostatic_bulk_modulus_GPa": 95.0}, "ground_state": {"method": "r²SCAN", "program": "dft", "energy_above_hull_meV_per_atom": 0, "band_gap_eV": 0.28, "magnetic_order": "ferrimagnetic"}, "notes_on_the_results": {"notes": ["With 1% less and more volume (steps of 0.01 in ln V), and the shape and atoms relaxed, in the same magnetic order, the pressure changes by +0.97 and −0.93 GPa, which is a bulk modulus of 95.0 GPa.", "The r²SCAN gap changes by −18 meV when squeezed and by +17 meV when stretched, so dE/d ln V is 1.74 eV and dE/dP is −18.3 meV per GPa.", "The least direct gap changes by −7 meV when squeezed and by +7 meV when stretched, so its dE/d ln V is 0.71 eV and its dE/dP is −7.4 meV per GPa.", "The integral of the spin density's size, which is 1.24 μB per atom, changes by −0.52% when squeezed and by +0.52% when stretched, so d ln m/d ln V is 0.52. The net moment doesn't change.", "A slope of under 1 eV in the volume is within the method's error, so even its sign is unsure."]}, "run_times": {"this_property": ["r²SCAN relaxation in a fixed cell, 3 runs (14 atoms, 6×6×6 k-mesh, spin-polarised): from 14 s (2 steps) to 18 s (3 steps) on 16 vCPUs (AMD EPYC), summing to 49 s.", "r²SCAN single point with band energies, 3 runs (14 atoms, 6×6×6 k-mesh, bands at 29 k-points, spin-polarised): 9 to 14 s each on 16 vCPUs (AMD EPYC), summing to 35 s.", "Together these used 22 vCPU-minutes."]}}